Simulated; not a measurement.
{"formula": "RaUO3", "space_group": "Imma", "property": "relaxed structure and formation energy", "method": {"name": "r²SCAN+U (U = 1 eV on uranium)", "program": "dft", "known_error": "On oxides and halides of Ce and uranium in our tests, it missed measured formation enthalpies by 0.04 eV per atom on average."}, "notes": ["DFT took every step of the relaxation. No distortion of lower symmetry was looked for, except any that an order of spins or orbitals brings, so the crystal may be unstable against one.", "The values with spin–orbit coupling rest on a further run, with no atom moved and the spins started along c. All the others leave it out.", "The hull is built from a list of measured and predicted phases of these elements, in the same method. Most of those were relaxed by a learned potential and then loosely by DFT, which in a few left the potential's cell as it was.", "The energies of the metals with a U, and of O₂, F₂ and Cl₂, each have a shift that is fitted to measured formation enthalpies.", "A label such as O1 counts that element's sites, in the structure's order.", "The formation energy is relative to bcc Ra, uranium's fitted energy and O₂'s fitted energy.", "Nearly all the compounds of Ra from which the hull is built are copies of like elements' compounds, so a missing competing phase is likelier than usual.", "The moments on uranium are the spins alone, without the orbital moment, which opposes the spin and is usually as large or larger. The real moments on uranium, and their order, may be quite different, or they may vanish.", "Radium and uranium have no stable isotopes, so this crystal is radioactive.", "Its gap is called direct or indirect in the zone of the magnetic cell, which is twice as large as the crystal's primitive cell and folds its bands.", "The formation energy isn't corrected for spin–orbit coupling.", "In our tests on UO₂, CeO₂ and CeF₃, the gap in r²SCAN+U was about 1 to 3 eV too narrow (against the measured gaps in Chen and Kaltsoyannis, J. Phys. Chem. C 126, 11426, 2022; Lukens et al., Chemical Science, 2023; and Itoh et al., Journal of Luminescence, 2009).", "With spin–orbit coupling a gap in r²SCAN+U is usually too narrow, so it needn't be nearer the real one than the gap without.", "r²SCAN+U can choose the wrong magnetic order, or give one to a crystal that really has none."], "caution": "Some of these results are doubtful; see the notes after them.", "structure": {"cell": {"a": 6.305, "b": 8.909, "c": 6.392}, "sites": [["Ra", "4e", 0, 0.25, 0.4934], ["U", "4a", 0, 0, 0], ["O", "4e", 0, 0.25, 0.938], ["O", "8g", 0.25, 0.0371, 0.25]], "relaxed_in": "r²SCAN+U (U = 1 eV on uranium)", "before_relaxation": {"source": "a guess, made by putting other elements into another crystal's structure, with its cell estimated from like compounds, by learned potentials and a fit to DFT's volumes", "space_group": "Pnma", "cell": {"a": 6.315, "b": 8.932, "c": 6.337}, "sites": [["Ra", "4c", 0.0155, 0.25, 0.4911], ["U", "4a", 0, 0, 0], ["O", "4c", 0.4864, 0.25, 0.5818], ["O", "8d", 0.2305, 0.5459, 0.7294]]}}, "values": {"formation_energy_eV_per_atom": -3.382, "energy_above_hull_meV_per_atom": 0, "band_gap_eV": 1.52, "gap_is_direct": false, "least_direct_gap_eV": 1.53, "density_g_per_cm3": 9.47, "volume_Å3_per_atom": 17.95, "magnetic_order": "antiferromagnetic", "kind_of_order_is_decided_in_this_method": true, "net_moment_μB_per_formula_unit": 0.0, "band_gap_with_spin_orbit_eV": 1.29, "dimensions_of_bonding": 3, "is_polar": false, "nearest_neighbours_Å": {"U–O": 2.26, "Ra–O": 2.84}, "neighbours": {"Ra": "11 O at 2.84 to 3.42 Å [1 more O at 3.55 Å]", "U": "6 O (2 at 2.26 and 4 at 2.27 Å) [UO₆ octahedron]", "O1": "2 U at 2.26 Å (160° apart) and 3 Ra (1 at 2.84 and 2 at 3.18 Å)", "O2": "2 U at 2.27 Å (163° apart) and 4 Ra (2 at 2.92 and 2 at 3.42 Å)"}, "shortest_distances_of_other_pairs_Å": {"Ra–U": 3.86}, "lowest_mixture_of_other_formulas": [{"formula": "Ra4U3O10", "space_group": "I4/mmm", "share_of_atoms": 0.85, "formation_energy_eV_per_atom": -3.284, "structure_is_by_analogy": true}, {"formula": "UO2", "space_group": "Cmce", "share_of_atoms": 0.15, "formation_energy_eV_per_atom": -3.696, "structure_is_from": "our own calculations"}], "energy_above_that_mixture_meV_per_atom": -36}, "notes_on_the_results": {"notes": ["The crystal's relaxation began in space group Pnma with 20 atoms in the primitive cell, and ended within 0.03 Å of the higher symmetry of space group Imma.", "Through its 11 O, Ra shares faces with 4 Ra and 6 U, edges with 2 Ra and 2 U, and corners with 10 Ra. Through its 6 O, U shares faces with 6 Ra, edges with 2 Ra, and corners with 6 U (U–O–U 160 to 163°).", "Another structure of this formula, one built by analogy with a form of BaUO₃, in space group Pnma, lies 2 meV per atom above the crystal, which counts as a tie, and has nearly the same volume.", "Occupations of the f shells' natural orbitals, out of 1 for each spin, with U = 1 eV on uranium: U, majority 0.99 × 2, 0.14 × 2, 0.09, 0.05 × 2 and minority 0.10 × 2, 0.09, 0.05, 0.04, 0.03, 0.00. These 5f orbitals are found without spin–orbit coupling, which would mix them, so the real states are combinations of them.", "The electrons with a U may settle in several states, and this is the lowest that a search found in this cell."]}, "run_times": {"relaxation_and_ground_state": ["r²SCAN+U single point, 9 runs (20 atoms): from 28 s (36 k-points, light settings) to 7.5 min (36 k-points, spin-polarised) on 4 vCPUs (Intel Xeon), summing to 22 min.", "r²SCAN+U single point, 18 runs (spin-polarised): from 32 s (20 atoms, 36 k-points, light settings) to 5.5 min (40 atoms, 18 k-points, light settings) on 16 vCPUs (Intel Xeon), summing to 34 min.", "r²SCAN+U search for the lowest filling of the orbitals, 2 runs (20 atoms, 8 k-points, spin-polarised, light settings): 61 to 87 s each on 4 vCPUs (Intel Xeon).", "r²SCAN+U relaxation, 3 runs (spin-polarised): from 6.8 min (20 atoms, 36 k-points, 16 steps) to 35 min (20 atoms, 120 k-points, 16 steps) on 16 vCPUs (Intel Xeon), summing to 59 min.", "r²SCAN+U single point with band energies, 3 runs (20 atoms, spin-polarised): from 55 s (24 k-points, bands at 13 k-points) to 3.2 min (120 k-points, bands at 85 k-points) on 16 vCPUs (Intel Xeon), summing to 5.7 min.", "r²SCAN+U+SOC single point with band energies, 2 runs (20 atoms, 24 k-points): 3.5 min (bands at 13 k-points) and 23 min (with a search for the band edges over many further k-points) on 16 vCPUs (Intel Xeon).", "Together these used 35 vCPU-hours."]}}